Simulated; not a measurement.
{"material": "Pm-3m HfIr₃(110) on Cmcm TaB(010)", "family": "joints between two conductors", "design": {"substrate": "TaB", "film": "HfIr3", "fit": 1}, "method": "One abrupt interface between two stoichiometric slabs in vacuum, at 0 K, with the film strained to the substrate. Each crystal was relaxed beforehand in r²SCAN+rVV10 in VASP. The learned potential PET-MAD ranked its faces and endings, and with D3 chose the arrangement, and but for a ferromagnet set the film's thinning and inner displacements and each slab's far face, which DFT holds as they are. r²SCAN+rVV10 in our DFT code (PAW, 480 eV, dipole correction) relaxed up to 6 Å on each side of the interface, and the same atoms of each slab alone, for up to three pairs of endings. The values are those of the pair with the highest work of separation less what its two cuts cost in the potential.", "check_against_measurements": {"summary": "The works were compared with published values for 30 pairs. The 6 pairs of solid elements, whose values rest on estimated surface energies, were 0.27 J/m² off (root mean square), but the 24 of a metal on a carbide, nitride or boride, mostly measured as liquid drops and then raised by 28% (the median by which the solid metals' calculated surface energies exceed their liquids' measured surface tensions), were 1.3 J/m² too high on average, and their differences hardly beat predicting none (1.15 against 1.26 J/m²). The work functions of 41 faces, nearly all of elements, were 0.31 eV off, and 0.11 eV too low on average. Works between other compounds, and the distance, are unchecked. About a fifth of the library was added after this comparison: most of its magnets, ordered alloys and semimetals, every crystal of over 24 atoms, and those with Pr, Nd or a noble gas.", "properties": {"work of separation": {"bar": "missed, with an error in a change of 1.18 J/m², against a bar of 0.45 and 1.44 for predicting no change", "least_change_taken_as_resolved": "1.45 J/m²"}, "contact potential": {"bar": "missed, with an error in a change of 0.41 eV, against a bar of 0.30 and 0.82 for predicting no change", "least_change_taken_as_resolved": "0.45 eV"}}}, "known_limit": "Where a line on other endings gives only their values, their warnings weren't printed. Such an ending may have a field, charge in its bands, next to no gap or rearranged atoms, as about half of those in a test of junctions did.", "warnings": ["Nothing tests whether the two crystals would react, or whether this interface could be grown. Other faces, endings or oxygen contents can give very different values."], "substrate": {"formula": "TaB", "space_group": "Cmcm", "lattice_lengths_A": [3.273, 8.664, 3.15], "face": "(010)", "cells_in_the_ending": 1, "outer_planes_before_relaxing": "Ta, B at 0.7 Å, B at 1.8 Å, Ta at 2.5 Å", "bare_work_function_eV": 4.42}, "film": {"formula": "HfIr3", "space_group": "Pm-3m", "lattice_lengths_A": [3.926, 3.926, 3.926], "face": "(110)", "cells_in_the_ending": 1, "outer_planes_before_relaxing": "Ir₂, HfIr at 1.4 Å, Ir₂ at 2.8 Å", "bare_work_function_eV": 4.79}, "fit": "3 cells of HfIr₃(110) on 6 of TaB(010), with [1-11] along [100], in 61.9 Å² and 132 atoms; the film is strained by −1.7% and −3.7% in the plane and +1.7% along its normal", "values": {"work_of_separation_J_per_m2": 5.91, "shortest_distance_across_A": 2.38, "contact_potential_eV": 0.37}, "standard_errors": {"work_of_separation_J_per_m2": 0.43, "contact_potential_eV": 0.24, "shortest_distance_across_A": 0.2}, "definitions": {"work_of_separation_J_per_m2": "The energy to part the interface into two relaxed slabs, with the film still strained.", "shortest_distance_across_A": "The shortest distance between an atom of the substrate and one of the film.", "contact_potential_eV": "The film's work function less the substrate's, on the bare faces that join.", "standard_errors": "Rough allowances for tied endings, a field in a slab or charge in r²SCAN's bands. They aren't statistical, and leave out the method's own error."}, "search": ["the learned potential PET-MAD, with D3's dispersion, relaxed 32 placings of 4 pairs of endings, and has a work of separation of 5.75 J/m² for this one", "TaB ends, before relaxing and in one cell of its face, in Ta, B at 0.7 Å, B at 1.8 Å, Ta at 2.5 Å", "HfIr₃ ends, before relaxing and in one cell of its face, in Ir₂, HfIr at 1.4 Å, Ir₂ at 2.8 Å"], "other_endings": ["in the same DFT with TaB ending in B, Ta at 0.7 Å, Ta at 2.5 Å, which ranks 0.77 J/m² behind: contact potential −0.11 eV and work of separation 5.06 J/m²", "in the same DFT with HfIr₃ ending in HfIr, Ir₂ at 1.4 Å, HfIr at 2.8 Å, which ranks 1.09 J/m² behind: contact potential −0.31 eV and work of separation 4.83 J/m²", "another pair of endings ties with the first, in this ranking or in the potential's alone, so its values could have come first"], "bonding": "shortest distance across 2.38 Å (Ir–B, the film's atom first); contacts within 1.17 times their covalent radii and 0.7 Å of both atoms' shortest: Ir–B 3.2 per nm² at 2.38 Å, Ir–Ta 27.5 per nm² at 2.40–3.06 Å", "structure": {"cell_A": [[0.0, 6.546, 0.0], [-9.451, 0.0, 0.0], [0.0, 0.0, 40.32]], "symbols": "Ta B B Ta Ta B B Ta Ta B B Ta Ta B B Ta Ta B B Ta Ta B B Ta Ta B B Ta Ta B B Ta Ta B B Ta Ta B B Ta Ta B B Ta Ta B B Ta Ta B B Ta Ta B B Ta Ta B B Ta Ta B B Ta Ta B B Ta Ta B B Ta Hf Ir Ir Ir Hf Ir Ir Ir Hf Ir Ir Ir Hf Ir Ir Ir Hf Ir Ir Ir Hf Ir Ir Ir Hf Ir Ir Ir Hf Ir Ir Ir Hf Ir Ir Ir Hf Ir Ir Ir Hf Ir Ir Ir Hf Ir Ir Ir Hf Ir Ir Ir Hf Ir Ir Ir Hf Ir Ir Ir", "substrate_atoms": 72, "positions_from_the_learned_potential_A": [[-5.52, 6.55, 7.26], [-3.94, 1.63, 8.02], [-5.51, 1.63, 9.0], [-3.94, 3.27, 9.76], [-5.51, 1.64, 11.56], [-3.94, 3.27, 12.29], [-5.51, 0.0, 13.34], [-3.93, 1.64, 14.06], [-5.52, 0.02, 15.86], [-3.95, 1.63, 16.63], [-5.53, 1.67, 17.56], [-3.89, 3.3, 18.33], [-5.52, 3.27, 7.26], [-3.94, 4.91, 8.02], [-5.51, 4.91, 9.0], [-3.94, 6.54, 9.76], [-5.51, 4.91, 11.56], [-3.94, 6.55, 12.29], [-5.51, 3.27, 13.34], [-3.94, 4.91, 14.07], [-5.53, 3.28, 15.88], [-3.96, 4.96, 16.62], [-5.53, 4.93, 17.57], [-4.07, 0.06, 18.51], [-2.37, 6.55, 7.26], [-0.79, 1.63, 8.02], [-2.36, 1.63, 9.0], [-0.79, 3.27, 9.76], [-2.36, 1.64, 11.56], [-0.79, 3.27, 12.29], [-2.36, 0.0, 13.34], [-0.79, 1.63, 14.07], [-2.36, 0.0, 15.92], [-0.77, 1.59, 16.62], [-2.36, 1.59, 17.67], [-0.82, 3.26, 18.33], [-2.37, 3.27, 7.26], [-0.79, 4.91, 8.02], [-2.36, 4.91, 9.0], [-0.79, 6.54, 9.76], [-2.36, 4.91, 11.56], [-0.79, 6.55, 12.29], [-2.36, 3.27, 13.34], [-0.79, 4.91, 14.06], [-2.36, 3.28, 15.9], [-0.77, 4.92, 16.62], [-2.37, 4.96, 17.67], [-0.65, 6.48, 18.5], [-8.67, 6.55, 7.26], [-7.09, 1.63, 8.02], [-8.66, 1.63, 9.0], [-7.09, 3.27, 9.76], [-8.66, 1.64, 11.56], [-7.09, 3.27, 12.29], [-8.66, 0.0, 13.34], [-7.09, 1.64, 14.05], [-8.65, 6.53, 15.86], [-7.09, 1.67, 16.64], [-8.64, 1.62, 17.57], [-7.08, 3.27, 18.66], [-8.67, 3.27, 7.26], [-7.09, 4.91, 8.02], [-8.66, 4.91, 9.0], [-7.09, 6.54, 9.76], [-8.66, 4.91, 11.56], [-7.09, 6.55, 12.29], [-8.66, 3.27, 13.34], [-7.09, 4.91, 14.05], [-8.65, 3.26, 15.88], [-7.08, 4.88, 16.64], [-8.64, 4.87, 17.56], [-7.09, 6.54, 18.38], [-2.35, 3.25, 33.06], [-3.93, 1.07, 33.04], [-3.14, 5.44, 31.76], [-4.71, 3.24, 31.76], [-3.93, 1.07, 30.29], [-2.35, 3.25, 30.35], [-4.71, 3.26, 28.89], [-3.14, 5.43, 28.89], [-2.35, 3.25, 27.49], [-3.93, 1.07, 27.49], [-3.14, 5.43, 26.07], [-4.72, 3.25, 26.08], [-3.95, 1.07, 24.68], [-2.35, 3.25, 24.71], [-4.72, 3.25, 23.31], [-3.15, 5.45, 23.3], [-2.35, 3.25, 22.0], [-3.87, 0.97, 21.83], [-2.64, 5.14, 19.97], [-4.7, 3.16, 20.6], [-5.5, 5.43, 33.06], [-7.08, 3.25, 33.04], [-6.29, 1.07, 31.76], [-7.86, 5.43, 31.76], [-7.08, 3.25, 30.29], [-5.5, 5.43, 30.35], [-7.86, 5.44, 28.89], [-6.29, 1.06, 28.89], [-5.5, 5.43, 27.49], [-7.08, 3.25, 27.49], [-6.29, 1.07, 26.07], [-7.87, 5.43, 26.08], [-7.08, 3.25, 24.66], [-5.52, 5.43, 24.62], [-7.85, 5.44, 23.21], [-6.3, 1.06, 23.21], [-5.47, 5.42, 21.76], [-7.08, 3.25, 21.71], [-6.16, 1.11, 20.42], [-8.01, 5.4, 20.41], [-8.65, 1.07, 33.06], [-0.78, 5.43, 33.04], [-9.44, 3.26, 31.76], [-1.56, 1.06, 31.76], [-0.78, 5.43, 30.29], [-8.65, 1.07, 30.35], [-1.56, 1.08, 28.89], [-9.44, 3.25, 28.89], [-8.65, 1.07, 27.49], [-0.78, 5.43, 27.49], [-9.44, 3.25, 26.07], [-1.57, 1.07, 26.08], [-0.76, 5.44, 24.68], [-8.63, 1.07, 24.63], [-1.56, 1.06, 23.3], [-9.44, 3.25, 23.31], [-8.69, 1.08, 21.77], [-0.83, 5.53, 21.84], [-0.01, 3.34, 20.6], [-2.08, 1.4, 19.96]], "relaxed_positions_A": [[-5.52, 6.55, 7.26], [-3.94, 1.63, 8.02], [-5.51, 1.63, 9.0], [-3.94, 3.27, 9.76], [-5.51, 1.64, 11.56], [-3.94, 3.27, 12.29], [-5.51, 0.0, 13.34], [-3.93, 1.64, 14.06], [-5.52, 0.02, 15.88], [-3.95, 1.63, 16.64], [-5.52, 1.68, 17.57], [-3.92, 3.31, 18.34], [-5.52, 3.27, 7.26], [-3.94, 4.91, 8.02], [-5.51, 4.91, 9.0], [-3.94, 6.54, 9.76], [-5.51, 4.91, 11.56], [-3.94, 6.55, 12.29], [-5.51, 3.27, 13.34], [-3.94, 4.91, 14.07], [-5.53, 3.29, 15.89], [-3.96, 4.96, 16.65], [-5.53, 4.92, 17.58], [-4.08, 0.07, 18.54], [-2.37, 6.55, 7.26], [-0.79, 1.63, 8.02], [-2.36, 1.63, 9.0], [-0.79, 3.27, 9.76], [-2.36, 1.64, 11.56], [-0.79, 3.27, 12.29], [-2.36, 0.0, 13.34], [-0.79, 1.63, 14.07], [-2.36, 0.0, 15.94], [-0.76, 1.59, 16.65], [-2.36, 1.59, 17.7], [-0.8, 3.24, 18.34], [-2.37, 3.27, 7.26], [-0.79, 4.91, 8.02], [-2.36, 4.91, 9.0], [-0.79, 6.54, 9.76], [-2.36, 4.91, 11.56], [-0.79, 6.55, 12.29], [-2.36, 3.27, 13.34], [-0.79, 4.91, 14.06], [-2.36, 3.27, 15.92], [-0.77, 4.92, 16.65], [-2.36, 4.96, 17.7], [-0.65, 6.48, 18.53], [-8.67, 6.55, 7.26], [-7.09, 1.63, 8.02], [-8.66, 1.63, 9.0], [-7.09, 3.27, 9.76], [-8.66, 1.64, 11.56], [-7.09, 3.27, 12.29], [-8.66, 0.0, 13.34], [-7.09, 1.64, 14.05], [-8.65, 6.53, 15.88], [-7.09, 1.67, 16.65], [-8.64, 1.62, 17.59], [-7.08, 3.26, 18.71], [-8.67, 3.27, 7.26], [-7.09, 4.91, 8.02], [-8.66, 4.91, 9.0], [-7.09, 6.54, 9.76], [-8.66, 4.91, 11.56], [-7.09, 6.55, 12.29], [-8.66, 3.27, 13.34], [-7.09, 4.91, 14.05], [-8.65, 3.26, 15.9], [-7.08, 4.88, 16.65], [-8.65, 4.87, 17.58], [-7.09, 6.55, 18.4], [-2.36, 3.25, 33.08], [-3.94, 1.06, 33.06], [-3.15, 5.44, 31.78], [-4.72, 3.24, 31.78], [-3.94, 1.07, 30.31], [-2.36, 3.25, 30.37], [-4.72, 3.26, 28.91], [-3.15, 5.42, 28.91], [-2.36, 3.25, 27.51], [-3.94, 1.07, 27.51], [-3.15, 5.43, 26.09], [-4.73, 3.25, 26.1], [-3.94, 1.06, 24.68], [-2.36, 3.25, 24.71], [-4.73, 3.25, 23.32], [-3.17, 5.45, 23.25], [-2.37, 3.25, 22.01], [-3.91, 0.99, 21.84], [-2.7, 5.15, 20.06], [-4.71, 3.16, 20.61], [-5.51, 5.43, 33.08], [-7.09, 3.25, 33.06], [-6.3, 1.07, 31.78], [-7.87, 5.42, 31.78], [-7.09, 3.25, 30.31], [-5.51, 5.43, 30.37], [-7.87, 5.44, 28.91], [-6.3, 1.06, 28.91], [-5.51, 5.43, 27.51], [-7.09, 3.25, 27.51], [-6.3, 1.07, 26.09], [-7.88, 5.43, 26.1], [-7.09, 3.25, 24.68], [-5.53, 5.43, 24.64], [-7.86, 5.43, 23.22], [-6.31, 1.07, 23.23], [-5.5, 5.41, 21.78], [-7.09, 3.25, 21.69], [-6.18, 1.1, 20.44], [-8.02, 5.41, 20.41], [-8.66, 1.07, 33.08], [-0.79, 5.43, 33.06], [-9.45, 3.25, 31.78], [-1.57, 1.06, 31.78], [-0.79, 5.43, 30.31], [-8.66, 1.07, 30.37], [-1.57, 1.07, 28.91], [-9.45, 3.24, 28.91], [-8.66, 1.07, 27.51], [-0.79, 5.43, 27.51], [-9.45, 3.25, 26.09], [-1.58, 1.07, 26.1], [-0.79, 5.44, 24.68], [-8.65, 1.07, 24.64], [-1.56, 1.05, 23.25], [-9.45, 3.25, 23.32], [-8.68, 1.08, 21.79], [-0.82, 5.5, 21.85], [-0.02, 3.33, 20.61], [-2.04, 1.39, 20.04]], "largest_force_eV_per_A": 0.021}, "run_times": ["structure search with the learned potential PET-MAD and D3 (132 atoms): 296 s on 16 vCPUs (AMD EPYC).", "r²SCAN+rVV10 relaxation of a slab in our DFT code, 7 runs (60 to 132 atoms): 100 to 592 s each on 16 vCPUs (AMD EPYC, Intel Xeon).", "r²SCAN+rVV10 single point of a slab in our DFT code, 3 runs (132 atoms): 233 to 240 s each on 60 vCPUs (AMD EPYC).", "r²SCAN+rVV10 single point of a slab in our DFT code, 4 runs (60 to 72 atoms): 62 to 234 s each on 16 vCPUs (AMD EPYC, Intel Xeon)."]}